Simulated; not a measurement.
{"formula": "Li3Cu4NiO8", "space_group": "C2/m", "property": "orbital make-up of the electronic states", "method": {"name": "r²SCAN+U (U = 2.4 eV on Ni), with Löwdin's projections of the states", "program": "our DFT code", "known_error": "In our tests on eleven compounds of Cr to Ni, VASP's U, which acts on other orbitals than our DFT code's, gave the d states 1 to 9 points more of the valence edge, in one made the lowest empty state another band's, and moved the d states' centre up by up to 0.4 eV and the anion's p down by up to 0.6 in the five where those were compared, while another choice of orbitals often changes a share by 10 to 60% of itself."}, "notes": ["Our DFT code projects the states on free atoms' orbitals, made orthogonal by Löwdin's method, and our own script averages over energy, so counts and shares are approximate.", "A shell's centre is the mean energy of the middle 80% of its filled states, over all its element's atoms, and its marks are the means around their 10% and 90% points. Its count includes its share of the bonds, so a formally empty shell has one too.", "What a shell has below the lowest energy that is counted, as in the 2s bands of N, O and F, is left out, so its count can be short.", "Energies are from the Fermi level, and states are counted down to −12 eV. A shell may have gaps between its marks, so its centre is a mean and needn't be a level. Weight in a distant band can pull a mark far out, and the centre too.", "The U lowers the filled states of the shell that it acts on and raises the empty ones, so these figures depend on its size.", "Densities of states are of both spins, and are converged to about 5%, except beside narrow peaks and in dips. Those at the Fermi level are averaged over about 0.1 eV, so beside a steep edge they take in its tail.", "The rest of the states lies in shells that aren't named, such as most elements' outer s, or in no orbital, as between the atoms. Most metals' empty p shells aren't projected on, so their neighbours' counts and shares take in part of that weight.", "The remaining notes are on the crystal's structure and ground state.", "r²SCAN binds monovalent Cu in oxides too weakly against divalent Cu and the metal, by about 0.1 eV for each Cu atom in our test against measurement. So it makes Cu₂O unstable against CuO and Cu, though the real one is stable.", "r²SCAN+U can choose the wrong magnetic order, or give one to a crystal that really has none."], "caution": "The crystal's structure or ground state is in some doubt; see the notes after the results.", "structure": {"cell": {"a": 10.765, "b": 5.558, "c": 5.523, "beta": 118.83}, "sites": [["Li", "2a", 0, 0, 0], ["Li", "4f", 0.25, 0.25, 0.5], ["Cu", "2b", 0, 0.5, 0], ["Cu", "2c", 0, 0, 0.5], ["Cu", "4e", 0.25, 0.25, 0], ["Ni", "2d", 0, 0.5, 0.5], ["O", "4i", 0.2064, 0, 0.7387], ["O", "4i", 0.2705, 0, 0.2413], ["O", "8j", 0.0259, 0.2698, 0.2754]], "relaxed_in": "r²SCAN+U (U = 2.4 eV on Ni)", "starting_structure": "a calculated one from the Materials Project"}, "values": {"filled_shells": {"Cu 3d": {"electrons_per_atom": 9.1, "centre_eV": -3.18, "lower_mark_eV": -5.8, "upper_mark_eV": -1.4}, "Ni 3d": {"electrons_per_atom": 8.1, "centre_eV": -4.08, "lower_mark_eV": -6.3, "upper_mark_eV": -2.0}, "O 2p": {"electrons_per_atom": 5.1, "centre_eV": -3.9, "lower_mark_eV": -6.4, "upper_mark_eV": -1.2}}, "states_at_the_fermi_level_per_eV_per_atom": 0.28, "mean_states_per_eV_per_atom_in_ranges_from_the_fermi_level": {"−1.5 to 0 eV": 0.44, "−0.3 to 0 eV": 0.2, "0 to 0.3 eV": 0.22, "0 to 1.5 eV": 0.28}, "shares_at_the_fermi_level_percent": {"O 2p": 52, "Cu 3d": 42, "Ni 3d": 1, "the rest": 5}, "states_at_the_fermi_level_per_eV_per_atom_of_its_element": {"Cu 3d": 0.46, "Ni 3d": 0.045, "O 2p": 0.29}}, "ground_state": {"method": "r²SCAN+U", "program": "our DFT code", "energy_above_hull_meV_per_atom": 55, "magnetic_order": "antiferromagnetic", "kind_of_order_is_decided_in_this_method": false}, "notes_on_the_results": {"notes": ["Within 1.5 eV of the Fermi level the density of states, per eV and atom and averaged over about 0.1 eV, is highest (0.69) at −1.40 eV. Within 1.5 eV of the Fermi level it is lowest (0.058) at −0.40 eV.", "The remaining notes are on the crystal's structure and ground state.", "The magnetic order is undecided, since the lowest states are too close to rank with confidence.", "In its magnetic order, a distortion shifts atoms by up to 0.01 Å, which is averaged out in the structure that is given.", "The electrons with a U may settle in several states, and this is the lowest that a search found in this cell.", "The crystal comes out as a metal with its U, which suits insulators: a U favours moments, and an order of charges or orbitals that would open a gap can be missed."]}, "run_times": {"this_property": ["Our DFT code, r²SCAN+U single point with density of states (32 atoms, 196 k-points, 1,008-point k-mesh for the density of states, spin-polarised): 16 min on 16 vCPUs (Intel Xeon)."]}}